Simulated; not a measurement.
{"formula": "Ag2WS4", "space_group": "P-42m", "property": "relaxed structure and formation energy", "method": {"name": "r²SCAN+rVV10", "program": "dft", "known_error": "On layered crystals in our tests, it missed measured formation enthalpies by 0.08 eV per atom and volumes by 1.9% on average. Its competing phases and elements may have used any of our builds. Put on one zero, their energies agreed within 0.13 meV per atom in nine of ten, but about one magnetic run in fifty ended in another state."}, "notes": ["A learned potential took the relaxation's first steps, and DFT finished it. No distortion of lower symmetry was looked for, except any that an order of spins or orbitals brings, so the crystal may be unstable against one.", "The values with spin–orbit coupling rest on a further run, with no atom moved. All the others leave it out.", "The hull is built from a list of measured and predicted phases of these elements, in the same method. Most of those were relaxed by a learned potential and then loosely by DFT, which in a few left the potential's cell as it was.", "In our tests the cohesive energies of 22 transition metals missed by 0.4 eV per atom on average, and a compound carries its elements' errors in proportion.", "The formation energy is relative to fcc Ag, bcc W and orthorhombic S₈.", "r²SCAN+rVV10 puts Cu's and Ag's filled d levels too high, so such a compound's gap is typically 0.6 to 1.1 eV too narrow, and can close."], "values": {"formation_energy_eV_per_atom": -0.322, "energy_above_hull_meV_per_atom": 128, "cohesive_energy_eV_per_atom": 4.19, "band_gap_eV": 1.23, "gap_is_direct": false, "least_direct_gap_eV": 1.45, "density_g_per_cm3": 4.83, "volume_Å3_per_atom": 25.91, "magnetic_order": "none", "formation_energy_with_spin_orbit_eV_per_atom": -0.313, "band_gap_with_spin_orbit_eV": 1.21, "least_direct_gap_with_spin_orbit_eV": 1.43, "dimensions_of_bonding": 2, "is_polar": false, "nearest_neighbours_Å": {"W–S": 2.24, "Ag–S": 2.51}, "neighbours": {"Ag": "4 S at 2.51 Å and 2 W at 2.93 Å [AgS₄ tetrahedron, angles 96 to 120°]", "W": "4 S at 2.24 Å and 4 Ag at 2.93 Å [WS₄ tetrahedron, angles 104 to 112°]", "S": "1 W at 2.24 Å and 2 Ag at 2.51 Å"}, "lowest_mixture_of_other_formulas": [{"formula": "WS2", "space_group": "P6_3/mmc", "share_of_atoms": 0.429, "formation_energy_eV_per_atom": -0.916, "structure_is_from": "the Materials Project"}, {"formula": "AgS2", "space_group": "Pa-3", "share_of_atoms": 0.286, "formation_energy_eV_per_atom": -0.093, "structure_is_by_analogy": true}, {"formula": "Ag2S", "space_group": "P2_1/c", "share_of_atoms": 0.286, "formation_energy_eV_per_atom": -0.107, "structure_is_from": "the Materials Project"}], "energy_above_that_mixture_meV_per_atom": 128}, "structure": {"cell": {"a": 5.859, "c": 5.283}, "sites": [["Ag", "2e", 0.5, 0, 0], ["W", "1a", 0, 0, 0], ["S", "4n", 0.2129, 0.2129, 0.2614]], "relaxed_in": "r²SCAN+rVV10", "before_relaxation": {"source": "a guess, made by putting other elements into another crystal's structure, and relaxing or resizing it with learned potentials", "space_group": "P-42m", "cell": {"a": 5.953, "c": 5.803}, "sites": [["Ag", "2e", 0.5, 0, 0], ["W", "1a", 0, 0, 0], ["S", "4n", 0.2086, 0.2086, 0.2382]]}}, "notes_on_the_results": {"notes": ["Through its 4 S, Ag shares edges with 2 W, and corners with 4 Ag (Ag–S–Ag 111°). Through its 4 S, W shares edges with 4 Ag.", "The strongest bonds, judged by their lengths, form layers, and the shortest contact between those is S–S at 3.55 Å.", "Another structure of this formula, one built by analogy with a form of Cu₂WS₄, in space group I-42m, lies 21 meV per atom below the crystal. That structure has a formation energy of −0.344 eV per atom and 24.0 Å³ per atom, and is listed with 7 atoms in its primitive cell. On its own mesh of k-points, that structure's gap is 1.5 eV in r²SCAN+rVV10.", "No moments survive from a start with parallel spins.", "The band gap is indirect, from M to X. The least direct gap lies at M."]}, "run_times": {"relaxation_and_ground_state": ["The learned potential PET-MAD, first guess at the structure, which DFT may not use (7 atoms): 20 s on 4 vCPUs (AMD EPYC).", "r²SCAN+rVV10 single point, 2 runs (7 atoms): 9 s (36 k-points) and 10 s (48 k-points, spin-polarised) on 4 vCPUs (AMD EPYC).", "r²SCAN+rVV10 relaxation, 3 runs (7 atoms): from 8 s (48 k-points, 2 steps) to 15 s (48 k-points, 7 steps) on 4 vCPUs (AMD EPYC), summing to 37 s.", "r²SCAN+rVV10 single point with band energies, 2 runs (7 atoms, 48 k-points): 11 s (bands at 12 k-points) and 13 s (bands at 44 k-points) on 4 vCPUs (AMD EPYC).", "r²SCAN+rVV10+SOC single point with band energies (7 atoms, 36 k-points, bands at 11 k-points): 19 s on 4 vCPUs (AMD EPYC).", "Together these used 7.9 vCPU-minutes."]}}